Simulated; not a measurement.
{"formula": "CsCuThSe3", "space_group": "Cmcm", "property": "effective masses", "method": {"name": "r²SCAN+rVV10 without spin–orbit coupling or phonons, as the bare bands' conductivity masses, averaged over each edge's carriers at 300 K", "program": "The DFT code and BoltzTraP2 26.3.1", "known_error": "We have no test on the bands of thorium, whose masses depend strongly on the functional."}, "notes": ["A carrier's mass is the harmonic mean over directions.", "The distance to the next band is the least at one k-point, among the states within 0.1 eV of the edge.", "In reality an actinide's 5f bands are much changed by spin–orbit coupling and by correlation, which are left out, so the figures for any edge that is made of them are only a rough guide.", "Coordinates of k are in the reciprocal axes of the conventional cell.", "The remaining notes are on the crystal's structure and ground state.", "r²SCAN+rVV10 puts Cu's and Ag's filled d levels too high, so such a compound's gap is typically 0.6 to 1.1 eV too narrow, and can close."], "structure": {"cell": {"a": 4.214, "b": 15.696, "c": 10.936}, "sites": [["Cs", "4c", 0, 0.2584, 0.25], ["Cu", "4c", 0, 0.5337, 0.25], ["Th", "4a", 0, 0, 0], ["Se", "4c", 0, 0.9427, 0.25], ["Se", "8f", 0, 0.3799, 0.5636]], "relaxed_in": "r²SCAN+rVV10", "starting_structure": "a calculated one from the Open Quantum Materials Database"}, "values": {"electron_mass_mₑ": 0.96, "electron_masses_by_direction_mₑ": {"along a": 0.52, "along b": 1.6, "along c": 1.7}, "electron_density_of_states_mass_mₑ": 1.1, "effective_density_of_conduction_states_at_300_K_per_cm3": 2.8e+19, "conduction_bottom_at": "zone-boundary point k = (0, 1, 0)", "distance_to_the_next_conduction_band_eV": 0.17, "hole_mass_mₑ": 1.2, "hole_masses_by_direction_mₑ": {"along a": 0.52, "along c": 2.2, "along b": 20}, "hole_density_of_states_mass_mₑ": 2.1, "effective_density_of_valence_states_at_300_K_per_cm3": 7.4e+19, "valence_top_at": "Γ", "distance_to_the_next_valence_band_eV": 0.01}, "ground_state": {"method": "r²SCAN+rVV10", "program": "dft", "energy_above_hull_meV_per_atom": 0, "magnetic_order": "none"}, "run_times": {"this_property": ["r²SCAN+rVV10 single point with band energies, 6 runs (12 atoms, 48 k-points): from 11 s (bands at 34 k-points) to 39 s (bands at 320 k-points) on 16 vCPUs, summing to 2.3 min.", "BoltzTraP2, band interpolation and Boltzmann transport (12 atoms, 8 bands, 537 irreducible k-points): 12 s on 4 vCPUs (Intel Xeon).", "Together these used 37 vCPU-minutes."]}}